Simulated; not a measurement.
{"formula": "Ba3Si2", "space_group": "P4_32_12", "property": "spin–orbit splittings at the band edges", "method": {"name": "r²SCAN with spin–orbit coupling", "program": "dft", "known_error": "In our tests on 11 semiconductors with no atom heavier than tellurium, r²SCAN's split-off energies were typically 5% under the measured ones (in Carrier and Wei, arXiv:cond-mat/0403409), while its gaps are usually too narrow, and its spin splittings have had only one test against measurement (Sakano et al., arXiv:1205.3005)."}, "notes": ["The bands, and so the gap, were made self-consistent with spin–orbit coupling, with no atom moved.", "Coordinates of k are in the reciprocal axes of the conventional cell."], "structure": {"cell": {"a": 6.297, "c": 17.064}, "sites": [["Ba", "4a", 0.1681, 0.1681, 0], ["Ba", "8b", 0.0764, 0.3512, 0.388], ["Si", "8b", 0.0756, 0.1445, 0.7929]], "relaxed_in": "r²SCAN", "starting_structure": "a guess, made by putting other elements into another crystal's structure, and relaxing or resizing it with learned potentials"}, "values": {"r²SCAN_gap_without_the_coupling_eV": 0.54, "r²SCAN_gap_with_the_coupling_eV": 0.54, "valence_top_at": "near k = (0.21, 0.21, 0)", "conduction_bottom_at": "near k = (0.33, 0.33, 0)", "valence_spin_splitting_meV": 5, "conduction_spin_splitting_meV": 5}, "ground_state": {"method": "r²SCAN", "program": "dft", "energy_above_hull_meV_per_atom": 0, "magnetic_order": "none"}, "notes_on_the_results": {"notes": ["Without the coupling, neither edge is a threefold level that lies clear of the other bands, so no split-off energy is given.", "Spins at the valence edge: the band's two branches lie 4.5 meV apart. The edge is a valley away from the k-points at which time reversal makes them meet, so it has no linear coefficient. Of such points the band comes nearest to the edge at X, 77 meV lower, near which its branches part by 2αk, with α of 0.29 eV Å along [1 0 0] and next to nothing across it.", "Spins at the conduction edge: the band's two branches lie 4.6 meV apart. The edge is a valley away from the k-points at which time reversal makes them meet, so it has no linear coefficient.", "The remaining notes are on the crystal's structure and ground state.", "At its size, the gap in r²SCAN is typically 20 to 40% too narrow, by our tests, and can be under half the real one."]}, "run_times": {"this_property": ["r²SCAN+SOC single point with band energies (20 atoms, 32 k-points, with a search for the band edges over many further k-points): 2.4 min on 16 vCPUs (AMD EPYC)."]}}